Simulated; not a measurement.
{"fragment": "CH2CCH", "formula": "C3H3", "face": "CoSi₂(110)", "about": "Part of a network of reactions for the thermal atomic layer deposition of CoSi2 on itself. The slab was cut from the crystal at rev-vdW-DF2's lattice (a = 5.349 Å), and is 7.6 Å thick, with its lowest 60% of atoms held and Co and Si outermost. In rev-vdW-DF2 its surface energy is 16% above that of the lowest face that was tried, (111), at chemical potentials midway between those of the film's equilibria with its two neighbouring solids. In rev-vdW-DF2's tests of this slab with Cl, CO and an adatom, a finer k-mesh than the energies' moved an energy of adsorption by up to 0.03 eV (1.8%), a wider cell (where the site was the same) by 0.02 eV (1.3%), and more held layers by 0.03 eV (1.8%), where the percentages are of those energies' mean size.", "method": "Plane-wave PAW DFT. rev-vdW-DF2 made the structures and vibrations, from starts that learned potentials proposed, and r²SCAN+rVV10, optB88-vdW and RPBE are single points on those structures. optB88-vdW is close kin to rev-vdW-DF2, so their agreement shows little, and RPBE has no dispersion, so it binds large fragments too weakly. A star marks what is adsorbed. Each fragment is alone in its cell on a clean face, where a film that grows is crowded and rough. Energies are electronic, with no zero-point energy unless they say so. The slab is Co30Si60, with its lowest 54 atoms held, in a cell of 1.21 nm² by 22.5 Å, with a dipole correction. Its k-mesh is 2×2 shifted for structures and 3×3 shifted for energies, which are extrapolated from a Gaussian smearing of 0.2 eV. Each energy had a search for lower electronic states. rev-vdW-DF2's also tested for a magnet, and the other methods have spin only where it found one. Free molecules and solids were relaxed in rev-vdW-DF2 too, in cells and meshes of their own, and each method has one cutoff for them and the slab. Atoms count as bonded within 1.22 times the sum of their covalent radii plus 0.1 Å, and hollows of different stacking aren't told apart. Wavenumbers are with the slab held still, so by the reduced mass the stretch of a bond to one of its atoms is too low, by up to about half where that atom is much the lighter.", "search": "The learned potential PET-MAD relaxed 112 starts, which were made by docking it at random sites. It then tried 64 changes to the lowest. Another learned potential relaxed 144 more starts. DFT relaxed 5 of the proposed structures.", "known_errors": ["Against 9 binding energies of H, O and small molecules on Ru, Rh and Ir, derived from measurements, the mean absolute error was 0.33 eV (29% of the mean size) in rev-vdW-DF2, 0.49 (43%) in r²SCAN+rVV10, 0.33 (29%) in optB88-vdW and 0.29 (25%) in RPBE. In rev-vdW-DF2, all of them were too strong. RPBE's error is mostly that of NH₃ and two alkanes, which it binds too weakly or not at all. In rev-vdW-DF2, 7 differences between them of over 0.2 eV (0.61 on average) were 25% off, and 100% had the right sign. So rev-vdW-DF2 missed our pass mark (0.2 eV and 25%, with differences under 50% off and 85% right in sign). Trends between faces are barely tested. No measured case had a halogen, a precursor or a large ligand, or was on Mo or a compound.", "A random 75 early fragments were searched again, about three times as hard and from another seed. In rev-vdW-DF2 that found a state over 0.1 eV lower (3% of a mean formation energy) in 6 of them, by at most 0.8 eV. The larger ones among them had had about 50 to 65 starts on PET-MAD, where later ones have 112."], "first_starts_that_became_something_else_on_PET-MAD": {"cyclo[CCH2CH]*": 1}, "formation_energy_eV": {"reaction": "3 CH4(g) → CH2CCH* + 4.5 H2(g)", "rev-vdW-DF2": 3.12, "r²SCAN+rVV10": 3.41, "optB88-vdW": 3.07, "RPBE": 4.14, "range": "1.07 eV, 31% of their mean size (0.34 eV without RPBE)", "signs": "agree"}, "in_rev-vdW-DF2": {"bonded": "C to 1 Co and 1 Si (×2); C to 1 Co", "bonds_to_the_slab_Å": {"C1–Si(s)": [1.85], "C1–Co(s)": [2.07], "C3–Si(s)": [1.92], "C3–Co(s)": [1.96], "C4–Co(s)": [2.17]}, "own_bonds_Å": {"C1–H2": 1.1, "C1–C3": 1.44, "C3–C4": 1.42, "C4–H5": 1.09, "C4–H6": 1.09}, "bader_charge_e": -1.58, "bader_charges_e": {"C1": -0.86, "H2": 0.06, "C3": -0.73, "C4": -0.15, "H5": 0.04, "H6": 0.05}, "work_function_eV": {"clean": 5.09, "with_it": 4.76}, "d_band_centre_of_the_bonded_atoms_when_clean_eV": -1.17, "largest_move_of_a_slab_atom_Å": 0.51, "wavenumbers_cm-1": "208 251 323 357 453 584 654 730 764 913 962 1095 1158 1297 1432 3003 3036 3089", "poses_and_their_eV_above_it_on_the_structures_mesh": [["C to 1 Co and 1 Si (×2); C to 1 Co", 0.0], ["C to 1 Co and 1 Si (×2); C to 1 Co", 0.09], ["C to 2 Si; C to 1 Co and 1 Si; C to 1 Co", 0.11], ["C to 1 Co and 1 Si (×2); C to 1 Co", 0.27]], "structure_Å": "C1 0.00 0.00 1.36; H2 0.41 0.71 2.08; C3 -1.37 -0.45 1.40; C4 -2.37 0.45 1.85; H5 -3.42 0.14 1.81; H6 -2.13 1.19 2.62; Co(s) -1.28 0.97 0.05; Si(s) 0.96 -0.92 0.07; Si(s) -1.71 -1.91 0.20"}, "run_times": ["a search for a fragment's poses with the learned potential PET-MAD (96 atoms): 571 s on 16 vCPUs (AMD EPYC).", "relaxations with a learned potential, and not DFT (96 atoms): 27 s on one shared H100.", "rev-vdW-DF2 relaxation of a slab, 6 runs (90 to 96 atoms): 25 to 161 s each on 16 vCPUs (AMD EPYC, Intel Xeon).", "rev-vdW-DF2 single point on a slab, with a search for lower electronic states, 3 runs (90 to 96 atoms): 28 to 377 s each on 16 vCPUs (AMD EPYC, Intel Xeon).", "r²SCAN+rVV10 single point on a slab, with a search for lower electronic states, 2 runs (90 to 96 atoms): 109 to 234 s each on 16 vCPUs (AMD EPYC, Intel Xeon).", "optB88-vdW single point on a slab, with a search for lower electronic states, 2 runs (90 to 96 atoms): 46 to 84 s each on 16 vCPUs (Intel Xeon).", "RPBE single point on a slab, with a search for lower electronic states, 2 runs (90 to 96 atoms): 45 to 50 s each on 16 vCPUs (Intel Xeon).", "rev-vdW-DF2 force constants of an adsorbate by finite differences in the DFT code (96 atoms): 498 s on 16 vCPUs (AMD EPYC)."]}